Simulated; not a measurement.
{"formula": "Ti4Mn3Ga", "space_group": "P4/mmm", "property": "relaxed structure and formation energy", "method": {"name": "r²SCAN", "program": "dft", "known_error": "On magnetic metals in our tests, it missed measured formation enthalpies by 0.08 eV per atom and volumes by 2% on average. Its competing phases and elements may have used any of our builds. Put on one zero, their energies agreed within 0.13 meV per atom in nine of ten, but about one magnetic run in fifty ended in another state."}, "notes": ["A learned potential took the relaxation's first steps, and DFT finished it. No distortion of lower symmetry was looked for, except any that an order of spins or orbitals brings, so the crystal may be unstable against one.", "In our tests the cohesive energies of 22 transition metals missed by 0.4 eV per atom on average, and a compound carries its elements' errors in proportion.", "The states at the Fermi level are averaged over about 0.1 eV.", "A label such as Ti1 counts that element's sites, in the structure's order.", "The formation energy is relative to ω-Ti (lower in r²SCAN than its usual form), antiferromagnetic δ-Mn (lower in r²SCAN than its usual form) and α-Ga.", "Our list of phases has no other structure of this formula, so none was compared.", "r²SCAN can give a metal moments that are too large, or that the real one lacks, and can choose the wrong order."], "caution": "Some of these results are doubtful; see the notes after them.", "structure": {"cell": {"a": 3.045, "c": 12.17}, "sites": [["Ti", "2g", 0, 0, 0.1321], ["Ti", "2g", 0, 0, 0.3631], ["Mn", "1c", 0.5, 0.5, 0], ["Mn", "2h", 0.5, 0.5, 0.2518], ["Ga", "1d", 0.5, 0.5, 0.5]], "relaxed_in": "r²SCAN", "before_relaxation": {"source": "a guess, made by putting other elements into another crystal's structure, and relaxing or resizing it with learned potentials", "space_group": "P4/mmm", "cell": {"a": 3.033, "c": 12.145}, "sites": [["Ti", "2g", 0, 0, 0.1313], ["Ti", "2g", 0, 0, 0.3631], ["Mn", "1c", 0.5, 0.5, 0], ["Mn", "2h", 0.5, 0.5, 0.2523], ["Ga", "1d", 0.5, 0.5, 0.5]]}}, "values": {"formation_energy_eV_per_atom": -0.248, "energy_above_hull_meV_per_atom": 7, "cohesive_energy_eV_per_atom": 4.16, "band_gap_eV": 0.0, "states_at_fermi_level_per_eV_per_atom": 0.49, "unenhanced_sommerfeld_coefficient_mJ_per_K2_per_mol_of_atoms": 1.17, "density_g_per_cm3": 6.27, "volume_Å3_per_atom": 14.1, "magnetic_order": "ferrimagnetic", "kind_of_order_is_decided_in_this_method": false, "net_moment_μB_per_formula_unit": 1.55, "dimensions_of_bonding": 3, "is_polar": false, "nearest_neighbours_Å": {"Ti–Mn": 2.54, "Ti–Ga": 2.72}, "neighbours": {"Ti1": "8 Mn (4 at 2.60 and 4 at 2.69 Å) and 6 Ti (1 at 2.81, 4 at 3.04 and 1 at 3.22 Å)", "Ti2": "4 Mn at 2.54 Å, 4 Ga at 2.72 Å and 6 Ti (1 at 2.81, 4 at 3.04 and 1 at 3.33 Å)", "Mn1": "8 Ti at 2.69 Å and 6 Mn (4 at 3.04 and 2 at 3.06 Å)", "Mn2": "8 Ti (4 at 2.54 and 4 at 2.60 Å), 1 Ga at 3.02 Å and 5 Mn (4 at 3.04 and 1 at 3.06 Å)", "Ga": "8 Ti at 2.72 Å, 2 Mn at 3.02 Å and 4 Ga at 3.04 Å"}, "lowest_mixture_of_other_formulas": [{"formula": "TiMn", "space_group": "Pm-3m", "share_of_atoms": 0.5, "formation_energy_eV_per_atom": -0.124, "structure_is_by_analogy": true}, {"formula": "Ti2MnGa", "space_group": "F-43m", "share_of_atoms": 0.5, "formation_energy_eV_per_atom": -0.387, "structure_is_from": "the Materials Project"}], "energy_above_that_mixture_meV_per_atom": 7}, "notes_on_the_results": {"notes": ["The hull is built from a list of measured and predicted phases of these elements, in the same method. Most of those were relaxed by a learned potential and then loosely by DFT, which in a few left the potential's cell as it was. Where a further search of such a phase's structure and magnetic order ended lower and lowers the hull, that result counts.", "The relaxed crystal is itself among the listed phases, one built by analogy with a form of Ti₄Mn₃Fe.", "The magnetic order is undecided, since the lowest states are too close to rank with confidence."]}, "run_times": {"relaxation_and_ground_state": ["The learned potential PET-OMat, first guess at the structure, which DFT may not use (8 atoms): 12 s on 4 vCPUs (AMD EPYC).", "r²SCAN single point, 8 runs (spin-polarised): from 33 s (8 atoms, 98 k-points) to 78 s (8 atoms, 392 k-points, light settings) on 4 vCPUs (AMD EPYC), summing to 6.1 min.", "r²SCAN single point, 2 runs (16 atoms, spin-polarised, light settings): 21 s (200 k-points) and 28 s (216 k-points) on 16 vCPUs (AMD EPYC).", "r²SCAN relaxation, 2 runs (8 atoms, spin-polarised): 18 s (324 k-points, 10 steps) and 20 s (288 k-points, 11 steps) on 16 vCPUs (AMD EPYC).", "r²SCAN relaxation (8 atoms, 324 k-points, 6 steps): 23 s on 4 vCPUs (AMD EPYC).", "r²SCAN single point, 14 runs: from 8 s (8 atoms, 392 k-points, light settings) to 40 s (16 atoms, 200 k-points, spin-polarised, light settings) on 4 vCPUs (AMD EPYC), summing to 5.2 min.", "r²SCAN single point, 6 runs (spin-polarised): from 20 s (16 atoms, 200 k-points, light settings) to 50 s (32 atoms, 128 k-points, light settings) on 16 vCPUs (AMD EPYC), summing to 2.7 min.", "r²SCAN single point with band energies (8 atoms, 768 k-points, bands at 196 k-points, spin-polarised): 19 s on 16 vCPUs (AMD EPYC).", "Together these used 2.0 vCPU-hours."]}}